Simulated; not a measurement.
{"formula": "CsF", "space_group": "Fm-3m", "property": "the elastic constants, and the bulk, shear and Young's moduli", "method": {"name": "small strains, starting from the crystal as relaxed in r²SCAN+D4", "program": "our DFT code", "run_in": "r²SCAN+D4", "as_run": ["Our DFT code strained the relaxed crystal, in r²SCAN+D4."], "in_general": "The cell is strained slightly along each independent direction, its atoms are relaxed, and the elastic constants are read from the stresses, in the ground state's own method and magnetic order. The moduli are Hill's means for a dense polycrystal at 0 K. They say how a perfect crystal gives at first, and nothing of when it yields or breaks. Our DFT code, VASP or ABINIT gives the forces and stresses, and our own scripts fit the constants to them. Outside our DFT code they also relax the atoms, and they correct VASP's stress for its cutoff."}, "notes": ["Our DFT code strained the relaxed crystal, in r²SCAN+D4."], "structure": {"cell": {"a": 5.996}, "sites": [["Cs", "4a", 0, 0, 0], ["F", "4b", 0.5, 0.5, 0.5]], "relaxed_in": "r²SCAN+D4", "starting_structure": "a measured one from the Crystallography Open Database"}, "values": {"bulk_modulus_in_GPa": 27, "shear_modulus_in_GPa": 11, "Young's_modulus_in_GPa": 29}, "notes_on_the_results": {"notes": ["Elastic constants in GPa (atoms relaxed under strains of about 1%): C₁₁ = 52.9, C₁₂ = 13.4, C₄₄ = 7.1.", "A polycrystal, by Hill's mean: bulk modulus 26.6 GPa, shear modulus 10.8 GPa, Young's modulus 28.6 GPa, Poisson's ratio 0.32.", "A scan of these strained cells with the program dftd4 found no sharp step in D4."]}, "run_times": {"this_calculation": ["Our DFT code, r²SCAN+D4 relaxation in a fixed cell for the elastic constants, 3 runs (2 atoms, 7×7×7 k-mesh, 1 step): 1 to 8 s each on 4 vCPUs, summing to 14 s.", "dftd4, D4 dispersion coefficients under strain (2 atoms): 2 s on 4 vCPUs (AMD EPYC).", "Together these used 64 vCPU-seconds."]}}